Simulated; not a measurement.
{"formula": "RbCr2Cl6", "space_group": "P-31m", "property": "relaxed structure and formation energy", "method": {"name": "r²SCAN+U+rVV10 (U = 1 eV on Cr)", "program": "dft", "known_error": "On oxides and halides with a U in our tests, it missed measured formation enthalpies by 0.03 eV per atom and volumes by 2% on average. Its competing phases and elements may have used any of our builds. Put on one zero, their energies agreed within 0.13 meV per atom in nine of ten, but about one magnetic run in fifty ended in another state."}, "notes": ["A learned potential took the relaxation's first steps, and DFT finished it. No distortion of lower symmetry was looked for, except any that an order of spins or orbitals brings, so the crystal may be unstable against one.", "The hull is built from a list of measured and predicted phases of these elements, in the same method. Most of those were relaxed by a learned potential and then loosely by DFT, which in a few left the potential's cell as it was.", "The energies of the metals with a U, and of O₂, F₂ and Cl₂, each have a shift that is fitted to measured formation enthalpies.", "The formation energy is relative to bcc Rb, Cr's fitted energy and Cl₂'s fitted energy.", "Our list of phases has no other structure of this formula, so none was compared.", "In our tests on five chlorides and bromides, the gap in r²SCAN with a U was up to 1.5 eV too narrow.", "r²SCAN+U+rVV10 can choose the wrong magnetic order, or give one to a crystal that really has none."], "caution": "Some of these results are doubtful; see the notes after them.", "values": {"formation_energy_eV_per_atom": -1.566, "energy_above_hull_meV_per_atom": 52, "band_gap_eV": 0.18, "gap_is_direct": true, "least_direct_gap_eV": 0.18, "density_g_per_cm3": 2.68, "volume_Å3_per_atom": 27.67, "magnetic_order": "ferromagnetic", "kind_of_order_is_decided_in_this_method": false, "net_moment_μB_per_formula_unit": 7.0, "dimensions_of_bonding": 3, "is_polar": false, "nearest_neighbours_Å": {"Cr–Cl": 2.42, "Rb–Cl": 3.23}, "neighbours": {"Rb": "6 Cl at 3.23 Å [RbCl₆ octahedron, angles 77 to 103°]", "Cr": "6 Cl at 2.42 Å [CrCl₆ octahedron, angles 83 to 96°]", "Cl": "2 Cr at 2.42 Å (97° apart) and 1 Rb at 3.23 Å"}, "shortest_distances_of_other_pairs_Å": {"Cr–Cr": 3.64}, "lowest_mixture_of_other_formulas": [{"formula": "Rb3Cr2Cl9", "space_group": "P6_3/mmc", "share_of_atoms": 0.518, "formation_energy_eV_per_atom": -1.846, "structure_is_by_analogy": true}, {"formula": "CrCl2", "space_group": "Pnnm", "share_of_atoms": 0.333, "formation_energy_eV_per_atom": -1.346, "structure_is_from": "the Materials Project"}, {"formula": "CrCl3", "space_group": "R-3", "share_of_atoms": 0.148, "formation_energy_eV_per_atom": -1.428, "structure_is_from": "the Materials Project"}], "energy_above_that_mixture_meV_per_atom": 52}, "structure": {"cell": {"a": 6.308, "c": 7.226}, "sites": [["Rb", "1a", 0, 0, 0], ["Cr", "2d", "1/3", "2/3", 0.5], ["Cl", "6k", 0.3689, 0, 0.3104]], "relaxed_in": "r²SCAN+U+rVV10 (U = 1 eV on Cr)", "before_relaxation": {"source": "a calculated one from the Alexandria database", "space_group": "P-31m", "cell": {"a": 6.398, "c": 7.357}, "sites": [["Rb", "1a", 0, 0, 0], ["Cr", "2d", "1/3", "2/3", 0.5], ["Cl", "6k", 0.3741, 0, 0.3144]]}}, "notes_on_the_results": {"notes": ["Through its 6 Cl, Cr shares edges with 3 Cr. That count leaves out Rb.", "The relaxed crystal is itself among the listed phases, one from Alexandria.", "The magnetic order is undecided, since the lowest states are too close to rank with confidence.", "In its magnetic order, a distortion strains the crystal by up to 1.5% and shifts atoms by up to 0.08 Å, which is averaged out in the structure that is given. Before that averaging, Cr has 6 Cl (2 at 2.37, 2 at 2.45 and 2 at 2.46 Å).", "Occupations of the d shells' natural orbitals, out of 1 for each spin, with U = 1 eV on Cr: Cr, majority 0.99 × 3, 0.69, 0.31 and minority 0.20, 0.16, 0.06 × 2, 0.05.", "The electrons with a U may settle in several states, and this is the lowest that a search found in this cell.", "The band gap is direct, at L. Both edges of the gap belong to the majority spin. The conduction bands are as low at a point near k = (0.2, 0.2, 0.48), to within 0.01 eV. Here k is in the reciprocal axes of the conventional cell."]}, "run_times": {"relaxation_and_ground_state": ["The learned potential PET-OMat, first guess at the structure, which DFT may not use (9 atoms): 9 s on 4 vCPUs (AMD EPYC).", "r²SCAN+U+rVV10 single point (9 atoms, 4×4×4 k-mesh, spin-polarised): 43 s on 4 vCPUs (Intel Xeon).", "r²SCAN+U+rVV10 search for the lowest filling of the orbitals, 3 runs (9 atoms, 12 k-points, spin-polarised, light settings): 18 to 97 s each on 4 vCPUs (Intel Xeon), summing to 2.8 min.", "r²SCAN+U+rVV10 single point, 13 runs (9 atoms, spin-polarised): from 10 s (3×3×3 k-mesh, light settings) to 57 s (4×4×4 k-mesh) on 4 vCPUs (Intel Xeon), summing to 5.5 min.", "r²SCAN+U+rVV10 single point, 13 runs (spin-polarised): from 6 s (18 atoms, 24 k-points, light settings) to 18 s (36 atoms, 12 k-points, light settings) on 16 vCPUs, summing to 2.3 min.", "r²SCAN+U+rVV10 relaxation, 6 runs (spin-polarised): from 9 s (9 atoms, 144 k-points, 2 steps) to 61 s (18 atoms, 80 k-points, 2 steps) on 16 vCPUs, summing to 2.4 min.", "r²SCAN+U+rVV10 single point with band energies, 3 runs (9 atoms, 160 k-points, spin-polarised): from 8 s (bands at 15 k-points) to 16 s (bands at 53 k-points) on 16 vCPUs, summing to 39 s.", "Together these used 2.0 vCPU-hours."]}}